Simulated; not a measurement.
{"fragment": "SiI2CH2CHCH2", "formula": "SiC3H5I2", "face": "CoSi₂(110)", "about": "Part of a network of reactions for the thermal atomic layer deposition of CoSi2 on itself. The slab was cut from the crystal at rev-vdW-DF2's lattice (a = 5.349 Å), and is 7.6 Å thick, with its lowest 60% of atoms held and Co and Si outermost. In rev-vdW-DF2 its surface energy is 16% above that of the lowest face that was tried, (111), at chemical potentials midway between those of the film's equilibria with its two neighbouring solids. In rev-vdW-DF2's tests of this slab with Cl, CO and an adatom, a finer k-mesh than the energies' moved an energy of adsorption by up to 0.03 eV (1.8%), a wider cell (where the site was the same) by 0.02 eV (1.3%), and more held layers by 0.03 eV (1.8%), where the percentages are of those energies' mean size.", "method": "Plane-wave PAW DFT. rev-vdW-DF2 made the structures and vibrations, from starts that learned potentials proposed, and r²SCAN+rVV10, optB88-vdW and RPBE are single points on those structures. optB88-vdW is close kin to rev-vdW-DF2, so their agreement shows little, and RPBE has no dispersion, so it binds large fragments too weakly. A star marks what is adsorbed. Each fragment is alone in its cell on a clean face, where a film that grows is crowded and rough. Energies are electronic, with no zero-point energy unless they say so. The slab is Co30Si60, with its lowest 54 atoms held, in a cell of 1.21 nm² by 25 Å, with a dipole correction. Its k-mesh is 2×2 shifted for structures and 3×3 shifted for energies, which are extrapolated from a Gaussian smearing of 0.2 eV. Each energy had a search for lower electronic states. rev-vdW-DF2's also tested for a magnet, and the other methods have spin only where it found one. Free molecules and solids were relaxed in rev-vdW-DF2 too, in cells and meshes of their own, and each method has one cutoff for them and the slab. Atoms count as bonded within 1.22 times the sum of their covalent radii plus 0.1 Å, and hollows of different stacking aren't told apart. Wavenumbers are with the slab held still, so by the reduced mass the stretch of a bond to one of its atoms is too low, by up to about half where that atom is much the lighter.", "search": "The learned potential PET-MAD relaxed 112 starts, which were made by docking it at random sites. It then tried 96 changes to the lowest. Another learned potential relaxed 144 more starts. DFT relaxed 5 of the proposed structures.", "known_errors": ["Against 9 binding energies of H, O and small molecules on Ru, Rh and Ir, derived from measurements, the mean absolute error was 0.33 eV (29% of the mean size) in rev-vdW-DF2, 0.49 (43%) in r²SCAN+rVV10, 0.33 (29%) in optB88-vdW and 0.29 (25%) in RPBE. In rev-vdW-DF2, all of them were too strong. RPBE's error is mostly that of NH₃ and two alkanes, which it binds too weakly or not at all. In rev-vdW-DF2, 7 differences between them of over 0.2 eV (0.61 on average) were 25% off, and 100% had the right sign. So rev-vdW-DF2 missed our pass mark (0.2 eV and 25%, with differences under 50% off and 85% right in sign). Trends between faces are barely tested. No measured case had a halogen, a precursor or a large ligand, or was on Mo or a compound.", "A random 75 early fragments were searched again, about three times as hard and from another seed. In rev-vdW-DF2 that found a state over 0.1 eV lower (3% of a mean formation energy) in 6 of them, by at most 0.8 eV. The larger ones among them had had about 50 to 65 starts on PET-MAD, where later ones have 112."], "first_starts_that_became_something_else_on_PET-MAD": {"SiICH2CHCH2* + I*": 37, "cyclo[CH(CH2)CH2SiI]* + I*": 5, "SiICH2CHCH* + H* + I*": 1, "SiCH2CHCH2* + 2 I*": 1}, "formation_energy_eV": {"reaction": "3 CH4(g) + SiH4(g) + 2 HI(g) → SiI2CH2CHCH2* + 6.5 H2(g)", "rev-vdW-DF2": -1.03, "r²SCAN+rVV10": -1.04, "optB88-vdW": -1.06, "RPBE": 1.12, "range": "2.18 eV, 205% of their mean size (0.03 eV without RPBE)", "signs": "differ, but only by RPBE's"}, "in_rev-vdW-DF2": {"bonded": "C to 1 Si (×2); Si to 1 Co and 1 Si; I to 1 Co and 1 Si", "bonds_to_the_slab_Å": {"C1–Si(s)": [1.93], "C4–Si(s)": [1.98], "Si9–Co(s)": [2.19], "Si9–Si(s)": [2.89], "I10–Co(s)": [2.68], "I10–Si(s)": [3.02]}, "own_bonds_Å": {"C1–C4": 1.53, "C4–C6": 1.54, "C6–Si9": 1.89, "Si9–I10": 2.78, "Si9–I11": 2.5}, "bader_charge_e": -1.1, "bader_charges_e": {"C1": -0.62, "C4": -0.55, "C6": -0.66, "Si9": 1.43, "I10": -0.29, "I11": -0.49}, "work_function_eV": {"clean": 5.09, "with_it": 4.88}, "d_band_centre_of_the_bonded_atoms_when_clean_eV": -1.17, "largest_move_of_a_slab_atom_Å": 0.34, "poses_and_their_eV_above_it_on_the_structures_mesh": [["C to 1 Si (×2); Si to 1 Co and 1 Si; I to 1 Co and 1 Si", 0.0], ["C to 1 Si (×2); Si to 1 Co; I to 1 Si", 0.01], ["C to 1 Si (×2); Si to 1 Co; I to 1 Si", 0.03]], "structure_Å": "C1 0.00 0.00 1.77; H2 0.33 -1.04 1.90; H3 -0.77 0.19 2.54; C4 1.18 0.97 1.89; H5 2.01 0.50 2.47; C6 0.78 2.28 2.57; H7 0.65 2.15 3.66; H8 -0.19 2.63 2.16; Si9 2.04 3.60 2.09; I10 0.72 6.00 2.55; I11 3.82 3.66 3.85; Si(s) -0.80 0.12 0.02; Si(s) 1.94 1.25 0.09; Co(s) 2.53 3.49 -0.05; Si(s) 0.73 4.77 -0.21; Co(s) 1.20 6.98 0.10"}, "doubts": ["Some of these results are doubtful; see the notes after them."], "notes_on_the_results": {"doubts": ["In DFT 1 of its 5 starts didn't stay whole, and the lowest of those became SiICH2CHCH2* + I*, so this minimum may be a high and short-lived one, whose energy is no guide to how strongly the face binds it."]}, "run_times": ["a search for a fragment's poses with the learned potential PET-MAD (101 atoms): 1,172 s on 16 vCPUs (AMD EPYC).", "relaxations with a learned potential, and not DFT (101 atoms): 28 s on one shared H100.", "rev-vdW-DF2 relaxation of a slab, 6 runs (90 to 101 atoms): 25 to 310 s each on 16 vCPUs (AMD EPYC, Intel Xeon).", "rev-vdW-DF2 single point on a slab, with a search for lower electronic states, 4 runs (90 to 101 atoms): 59 to 978 s each on 16 vCPUs (AMD EPYC, Intel Xeon).", "r²SCAN+rVV10 single point on a slab, with a search for lower electronic states, 2 runs (90 to 101 atoms): 132 to 165 s each on 16 vCPUs (AMD EPYC).", "optB88-vdW single point on a slab, with a search for lower electronic states, 2 runs (90 to 101 atoms): 78 to 154 s each on 16 vCPUs (AMD EPYC, Intel Xeon).", "RPBE single point on a slab, with a search for lower electronic states, 2 runs (90 to 101 atoms): 38 to 83 s each on 16 vCPUs (AMD EPYC, Intel Xeon).", "rev-vdW-DF2 force constants of an adsorbate by finite differences in the DFT code, 2 runs (101 atoms): 518 to 1,177 s each on 16 vCPUs (AMD EPYC, Intel Xeon)."]}